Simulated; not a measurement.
{"formula": "Nd2Ni2Al", "space_group": "Immm", "property": "surface energy and work function", "of": {"face": "(1 0 1)", "termination": "half a plane of Ni, with Nd at 1.14 Å beneath it as cut"}, "method": {"name": "r²SCAN on a slab", "program": "our DFT code", "known_error": "In our r²SCAN tests, work functions were 0.2 eV too low on average and up to 0.7 (37 faces of 16 crystals), and five elements' mean surface energies within 21% of measurement; compounds' are untested."}, "notes": ["The slab has no spin, so any moment that Ni would take up at the face is left out.", "The surface stress is rough: in our test on one face of a metal, it went from 0.8 to 1.9 N/m with the mesh and the thickness.", "The cut leaves half of one plane on each side, and a face that ends in a whole plane can have very different values.", "The cut breaks 22.9 Nd–Ni (2.94 to 3.04 Å), 7.6 Nd–Al (3.35 Å), 7.6 Nd–Nd (3.56 Å) and 7.6 Ni–Al (2.55 Å) bonds per nm², for the two new faces together.", "The slab is bare and stoichiometric. A learned potential (PET-OMat) chose its cut and starting positions, from which r²SCAN relaxed it. A reconstruction may have been missed, and no other thickness was tried.", "The remaining notes are on the crystal's structure and ground state.", "Nd is calculated as trivalent, with its 4f electrons held in the core, so their moment and levels are left out. Its PAW file is pslibrary's, regenerated with an added f projector that was set by agreement with VASP."], "values": {"surface_energy_J_per_m2": 1.34, "work_function_eV": 3.42, "tensile_surface_stress_averaged_over_directions_N_per_m": 0.8, "outer_atoms_move_out_from_slab_middle_A": {"Ni": -0.38}}, "structure": {"cell": {"a": 4.252, "b": 5.459, "c": 8.619}, "sites": [["Nd", "4i", 0, 0, 0.2997], ["Ni", "4g", 0, 0.2578, 0], ["Al", "2b", 0, 0.5, 0.5]], "relaxed_in": "r²SCAN", "starting_structure": "a calculated one from the Materials Project", "slab": {"atoms": 40, "thickness_A": 15.3, "surface_cell": {"a": 5.46, "b": 9.61, "gamma": 90.0}}}, "ground_state": {"method": "r²SCAN", "program": "our DFT code", "energy_above_hull_meV_per_atom": 2, "magnetic_order_without_4f_moments": "none"}, "notes_on_the_results": {"notes": ["Another cut of this face gives 1.4 J/m², as the mean of its two sides.", "Another cut of this face gives 1.36 J/m²."]}, "run_times": {"this_property": ["The learned potential PET-OMat, first guess at the structure, which DFT may not use (5 atoms): 15 s on 4 vCPUs (AMD EPYC).", "The learned potential PET-OMat, screening and relaxations of candidate slabs, 3 runs (at most 112 atoms): from 42 s (1 face) to 91 s (13 faces) on 16 vCPUs, summing to 3.0 min.", "Our DFT code, r²SCAN relaxation in a fixed cell (20 atoms, 63 k-points, cell with vacuum, 5 steps): 22 s on 16 vCPUs (AMD EPYC).", "Our DFT code, r²SCAN single point, 3 runs: from 58 s (20 atoms, 130 k-points, cell with vacuum) to 94 s (5 atoms, 2,535 k-points) on 4 vCPUs, summing to 3.6 min.", "Our DFT code, r²SCAN relaxation in a fixed cell, 4 runs (cell with vacuum): from 21 s (15 atoms, 81 k-points, 4 steps) to 83 s (40 atoms, 28 k-points, 6 steps) on 16 vCPUs (AMD EPYC), summing to 3.5 min.", "Our DFT code, r²SCAN single point, 5 runs: from 23 s (10 atoms, 1,020 k-points) to 99 s (40 atoms, 60 k-points, cell with vacuum) on 16 vCPUs (AMD EPYC), summing to 4.5 min.", "Our DFT code, r²SCAN single point (5 atoms, 1,700 k-points): 36 s on 4 vCPUs (AMD EPYC).", "Together these used 3.3 vCPU-hours.", "These runs were for 5 cuts of its faces together."]}}